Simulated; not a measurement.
{"formula": "Sr4Zr3TiO12", "space_group": "P-1", "property": "point defect", "of": {"defect": "Zr on Ti's site"}, "method": {"name": "HSE06 supercell at one k-point, with the atoms held where r²SCAN left them after a search in PBEsol, and corrected for its size", "program": "VASP 6.6.1, with our DFT code for the band gap and the permittivities, and pydefect 0.10.1 for the correction", "known_error": "This sort of defect wasn't checked systematically, but donors' levels deeper than 0.1 eV were 0.3 eV from measured ones on average, and anion vacancies' 0.5 eV."}, "notes": ["Charges from +2 to −2 were calculated, in a supercell of 80 atoms whose images lie 11.5 Å apart. There, at one mean-value k-point, away from Γ, VASP relaxed 15 defect structures with PBEsol, and then, with r²SCAN, the best at each charge that the defect held. A relaxation stops, often at its first step in the second functional, once it is predicted to gain under 4 meV more in the first or 8 meV in the second, and that gain is counted. One that runs out of steps may have up to 50 meV left. The size correction (after Kumagai and Oba) uses a static permittivity of 65 to over 200 by axis.", "An electron that might trap itself beside it wasn't sought.", "The remaining notes are on the crystal's structure and ground state.", "In a wide-gap oxide of Ti, V, Nb, Ta, Mo or W, the gap in r²SCAN is typically 0 to 15% below the measured edge of absorption, by our tests."], "caution": "Some of these results are doubtful; see the notes after them.", "values": {"stable_charges": null, "transition_levels": null}, "structure": {"cell": {"a": 5.736, "b": 5.742, "c": 8.138, "alpha": 89.94, "beta": 89.97, "gamma": 89.94}, "sites": [["Sr", "2i", 0.0022, 0.4805, 0.7416], ["Sr", "2i", 0.4975, 0.9778, 0.7421], ["Zr", "1a", 0, 0, 0], ["Zr", "1b", 0, 0, 0.5], ["Zr", "1e", 0.5, 0.5, 0], ["Ti", "1h", 0.5, 0.5, 0.5], ["O", "2i", 0.0636, 0.9849, 0.2511], ["O", "2i", 0.2023, 0.7017, 0.9663], ["O", "2i", 0.2417, 0.7264, 0.5309], ["O", "2i", 0.2735, 0.241, 0.5287], ["O", "2i", 0.2985, 0.2022, 0.9694], ["O", "2i", 0.4424, 0.4916, 0.2592]], "relaxed_in": "r²SCAN", "starting_structure": "a calculated one from the Materials Project"}, "ground_state": {"method": "r²SCAN", "program": "our DFT code", "energy_above_hull_meV_per_atom": 14, "magnetic_order": "none"}, "notes_on_the_results": {"notes": ["VASP then ran HSE06 on three of the defect's structures and on the perfect cell, with the atoms held. Those are the states that were stable in r²SCAN or might become so, with any other spin that lay lowest in PBEsol but that neither of the two could hold, and the hybrid hasn't tested any other charge. The valence-band top is the perfect cell's highest level, moved by r²SCAN's step from its k-point to the true top, and the gap of 4.2 eV is HSE06's by our DFT code.", "Its levels in HSE06 aren't settled, since the study in r²SCAN, with self-interaction taken out, traps a hole on it, and the hybrid binds it less than that study does, and by under 0.6 eV if at all, on a structure from that study.", "Counting from the valence-band top, the study from r²SCAN's energies, in the same gap, has (+2/+1) unsettled at 0.24 eV; (+1/0) at 0.50 eV. That study's energy at a charge of +1 isn't plain r²SCAN's, whose self-interaction tends to spread a carrier. The trapped hole's energy is taken from its orbital, as calculated in the same structure without that carrier. Not all of that study's levels are settled.", "These further numbers aren't settled. By HSE06's own states, at +2, +1 and 0, the metastable (+1/0) lies 0.22 eV above the valence-band top, and (+2/0) lies 0.45 eV above the valence-band top."]}, "run_times": {"this_property": ["Our DFT code, r²SCAN single point (20 atoms, 36 k-points): 22 s on 4 vCPUs (Intel Xeon Platinum 8488C).", "Our DFT code, HSE06 single point (20 atoms, 24 k-points): 62 s on 16 vCPUs (AMD EPYC).", "Our DFT code, r²SCAN single point with band energies (20 atoms, 64 k-points, bands at 4 k-points): 23 s on 4 vCPUs (Intel Xeon Platinum 8488C).", "Our DFT code, r²SCAN DFPT Γ-point phonons, permittivity and Born charges with their ground state (20 atoms, 36 k-points, further k-points of its own for the field's response): 3.0 min on 4 vCPUs (Intel Xeon 6975P-C).", "Our DFT code, r²SCAN DFPT Γ-point phonons with their ground state (20 atoms, 150 k-points): 2.1 min on 16 vCPUs (AMD EPYC).", "pydefect, finite-size charge corrections, 19 runs: 2 to 5 s each on 4 vCPUs (AMD EPYC), summing to 53 s.", "Its runs, timed or not, include those on the perfect crystal, and the semilocal search for the defect's structures."]}}